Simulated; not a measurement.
{"property": "capture of carriers at a defect's level", "host": "β-Ga₂O₃", "formula": "Ga2O3", "space_group": "C2/m", "defect": "an interstitial Ga", "symbol": "Ga_i", "level": "(+3/+2)", "series": ["Capture at the levels of Ga_i in β-Ga₂O₃", "Capture at the (+3/+2) level of Ga_i in β-Ga₂O₃, alone and with a neighbouring defect", "Capture at the (+3/+2) level of interstitials in β-Ga₂O₃", "Capture at the (+3/+2) level of interstitial Ga, in several hosts"], "method": "Every value is calculated by DFT, and not measured, in our plane-wave PAW DFT code. Each is under its method's name: the screened hybrid HSE06; DD-r²SCAN, which is r²SCAN with a share of 1/ε∞ = 0.265 of unscreened exact exchange; the middle-range hybrid HISS; or plain r²SCAN, whose gap is too narrow. The cell has 170 sites, on r²SCAN's lattice, with one mean-value k-point and smooth cutoffs centred on 510 eV (HSE06 and HISS) and 540 eV (DD-r²SCAN and r²SCAN). Each charge's start came from a search of many sites, shapes and spins in r²SCAN and HSE06, on an earlier build. HSE06 relaxed those starts. To find two states that a downhill path joins, one charge's structure is then given the other charge and relaxed. Each method relaxed both states at those spins, and followed each along the line through the minima, with closed shells kept unpolarised. Lower electronic states were searched for at both minima's structures, and not at the other points. The points take a looser SCF tolerance than the default, which moved a test's energy by under 0.2 meV. Where the carrier leaves its orbital on the defect, the difference of the two curves is extended as a straight line. Levels have Kumagai and Oba's correction (Phys. Rev. B 89, 195205), and count from that method's own band edges. The ions beyond the cell are added, as a second vibration that a point charge displaces, to the relaxation energies, Huang–Rhys factors, light, barriers and cross-sections. Cross-sections follow Alkauskas, Yan and Van de Walle (Phys. Rev. B 90, 075202), on each method's anharmonic curves. All take HSE06's electron–phonon coupling with the bands within 26 meV of the edge, uncorrected for the cell's charge, and a point charge's Sommerfeld factor at HSE06's harmonic mean mass. That analysis is by our own code. There is no spin–orbit coupling, dispersion term, vibrational entropy or narrowing of the gap by vibrations.", "lab_check": {"result": "This kind missed most of the marks that were set before it was compared with measurements. Only its levels passed. The figures are HSE06's, mostly for Si, Ge and GaN, and no gate oxide or silicon nitride was checked.", "levels": "Passed in HSE06 and DD-r²SCAN, and missed in the other two. 55 of 57 were found, and missed by 0.13 eV on average (10% of the gap), and by up to 0.67. DD-r²SCAN's missed by 0.13, HISS's by 0.18 and r²SCAN's by 0.28. Differences within a host missed by 0.14 eV, which is 90% of their mean size, though those over 0.2 eV had the right sign in 93% of pairs. The only three in oxides (Ga₂O₃ and ZnO) were all about 0.4 eV too shallow (34 to 71% of their depth). HSE06's gaps of GaN and AlN are 8% too narrow, and the other hybrids' 5 to 16% too wide. Oxides' gaps may be further off.", "relaxation_energies": "Missed. 20 were too large by 0.17 eV on average (53% of the measured mean), as an offset and not a factor, and the other hybrids' were larger still. In GaN about 0.07 eV of that comes from how the measured ones are defined. Changes within a host were good to 28%, and those over 0.1 eV had the right sign in 96% of pairs. Ten phonon energies were 37% too low, largely as they leave out the ions beyond the cell.", "light": "Missed. All 16 energies were too low, by 0.45 eV on average (17%; DD-r²SCAN's missed by 12% and HISS's by 11%) and by up to 1.3 in ZnO, though changes over 0.2 eV within a host all had the right sign. Ten widths in GaN were within 11% on average, but their order was unreliable.", "cross_sections": "Missed badly. 30 of 44 got a value. The 16 that release under three times their relaxation energy were off by a median factor of 10, and by up to 10⁵. The other 14 were off by a median factor of about 6,000, and by up to 10¹⁰ or more, nearly all too low, as were all 7 at attractive centres.", "barriers": "Missed. The cross-sections' own had a value for only 11, which missed by 0.02 eV on average, or as much as their size. Of the 16 classical barriers on the curves, 8 were under 0.1 eV, and the rest were 0.12 to 2.3 eV. So a high barrier or a small cross-section here doesn't show that the real capture is slow."}, "known_error": "A random sample, of 69 levels of 25 defects, was repeated in HSE06 in a cell about twice as large, at one k-point. In gaps over 2 eV the levels moved by 0.3% of the gap on average, the relaxation energies by 1.5% of their mean and the barriers by 5% of theirs. In narrower gaps those were 1.3%, 7% and 27%, the last mostly in a few cases. Cross-sections typically moved under twofold, but at worst by over 10⁵ (in Ge). By the later, fuller set of those repeats, about one in nine distances between the minima, and one in seven Huang–Rhys factors, moved by 10% or more. Searching 26 crossings in all coordinates changed their barriers by about 20% of their mean, and lowered 5 by over 0.1 eV. In a small cell, VASP's HSE06 repeated 172 sums of the two relaxation energies to 0.3% of their mean in the wider gaps, and to 0.5% in the narrower. In one more it ended in another electronic state, and was 55% higher. A barrier that rests on an extended curve is rough. Searching 61 defects again, with three times the random moves, found a lower state at 7 of their 183 stable charges (4%).", "definitions": "Q is the mass-weighted distance along the straight line from the higher charge's minimum (x = 0) to the lower's (x = 1). A charge's relaxation energy is its energy at the other's structure above its own minimum. Its phonon energy is from the cell's curvature along Q about that minimum, and its Huang–Rhys factor counts the phonons in its relaxation. A barrier on the curves is the least classical energy at which the two states meet, with the carrier at its band's edge. Tunnelling or a crossing off the line can make a real activation energy far lower, and a repulsive centre's field adds to it. Marcus's is (released − λ)²/4λ, for the mean relaxation energy λ, where the two are within twofold. A capture is inverted if it releases more than the final charge's relaxation energy. Light's energies are vertical ones, between the level and that band's edge. They're given where they lie in the gap and both charges keep the carrier on the defect, and don't show that it glows. A width is at half height, for a Gaussian. It takes one vibration along the line for all those in the cell, and so is narrower than they would give wherever soft and stiff ones both take part. A cross-section is for direct capture by many phonons alone, into one final structure, and is the coefficient over √(3kT/m), with the density-of-states mass. It leaves out capture through excited or hydrogen-like states, other vibrations, Auger capture and light, so a real one can be far larger. The carrier is taken to be in its band, though many oxides trap holes by themselves. A host's atom between the sites, with an empty site beside it, has sometimes just swung aside by about 1 Å, with its bonds whole. A small v is a vacancy.", "notes_with_values_in_HSE06_unless_they_name_another_method": ["In this host HSE06 traps a hole with no defect, about 0.24 eV from its band's edge. So a defect binds one only by as much as its level is deeper than that.", "Some of these results are doubtful; see the notes after them."], "band_gap_eV": {"HSE06": 4.21, "DD-r²SCAN": 5.54, "HISS": 5.39, "r²SCAN": 3.02}, "level_above_valence_band_eV": {"HSE06": 3.64, "DD-r²SCAN": 4.38, "HISS": 4.42, "r²SCAN": 2.67}, "distance_between_the_minima_u½Å": {"HSE06": 3.01, "DD-r²SCAN": 3.11, "HISS": 3.15, "r²SCAN": 2.93}, "longest_move_of_an_atom_Å": {"HSE06": 0.2, "DD-r²SCAN": 0.21, "HISS": 0.21, "r²SCAN": 0.2}, "part_of_each_relaxation_energy_from_ions_beyond_the_cell_eV": 0.3, "states": [{"charge": 3, "net_spin_μB": 0, "structure_in_HSE06": "One Ga lies between the sites, with 4 O at 1.77 to 1.97 Å. One Ga lies between the sites, with 4 O at 1.81 to 1.88 Å and 1 Ga at 2.57 Å. A 6-fold site of Ga is empty, 1.26 Å from the Ga and 1.62 Å from the Ga. Those two atoms are 2.88 Å apart.", "relaxation_energy_eV": {"HSE06": 1.58, "DD-r²SCAN": 1.76, "HISS": 1.84, "r²SCAN": 1.4}, "phonon_energy_meV": {"HSE06": 34, "DD-r²SCAN": 35, "HISS": 36, "r²SCAN": 33}, "Huang_Rhys_factor": {"HSE06": 41.0, "DD-r²SCAN": 45.0, "HISS": 47.0, "r²SCAN": 37.0}}, {"charge": 2, "net_spin_μB": 1, "structure_in_HSE06": "One Ga lies between the sites, with 4 O at 1.82 to 2.13 Å and 1 Ga at 2.49 Å. One Ga lies between the sites, with 4 O at 1.86 to 2.00 Å and 1 Ga at 2.49 Å. A 6-fold site of Ga is empty, 1.06 Å from the Ga and 1.42 Å from the Ga. Those two atoms are 2.49 Å apart.", "relaxation_is_a_rough_one_from_an_extended_curve_in": "HSE06, DD-r²SCAN, HISS and r²SCAN", "relaxation_energy_eV": {"HSE06": 1.43, "DD-r²SCAN": 1.45, "HISS": 1.58, "r²SCAN": 1.16}, "phonon_energy_meV": {"HSE06": 34, "DD-r²SCAN": 38, "HISS": 39, "r²SCAN": 29}, "Huang_Rhys_factor": {"HSE06": 37.0, "DD-r²SCAN": 34.0, "HISS": 37.0, "r²SCAN": 33.0}}], "electron_capture": {"reaction": "Ga_i(+3) + e⁻ → Ga_i(+2)", "centre": "attractive", "energy_released_eV": {"HSE06": 0.56, "DD-r²SCAN": 1.16, "HISS": 0.97, "r²SCAN": 0.36}, "barrier_rests_on_an_extended_curve_in": "HSE06, DD-r²SCAN, HISS and r²SCAN", "barrier_on_the_curves_eV": {"DD-r²SCAN": 0.02, "HISS": 0.06}, "Marcus's_barrier_eV": {"HSE06": 0.15, "DD-r²SCAN": 0.03, "HISS": 0.08, "r²SCAN": 0.17}, "absorbed_light_that_frees_the_carrier_eV": {"HSE06": 2.14, "DD-r²SCAN": 2.92, "HISS": 2.81, "r²SCAN": 1.75}, "doubts_on_the_cross_section": "A value over 1.6e-13 cm² passes what s-wave scattering allows at 300 K, so it only shows that the capture is very fast.", "direct_multiphonon_cross_section_at_300_K_cm²": {"HSE06": 1.7e-13, "DD-r²SCAN": 1.6e-11, "HISS": 2.6e-12, "r²SCAN": 1.2e-13}, "its_range_among_the_hybrids_in_decades": 2.0, "in_HSE06": {"coupling_eV_per_u½Å": 0.35, "coupling_taken_at": "Ga_i(+2)", "Sommerfeld_factor_at_300_K": 23.0, "coefficient_at_300_K_cm³_per_s": 3.8e-06, "cross_section_cm²": {"150 K": 4.4e-14, "450 K": 3.3e-13}, "its_activation_energy_near_300_K_eV": 0.05}}, "hole_capture": {"reaction": "Ga_i(+2) + h⁺ → Ga_i(+3)", "centre": "repulsive", "energy_released_eV": {"HSE06": 3.64, "DD-r²SCAN": 4.38, "HISS": 4.42, "r²SCAN": 2.67}, "Marcus's_barrier_eV": {"HSE06": 0.76, "DD-r²SCAN": 1.2, "HISS": 1.07, "r²SCAN": 0.38}, "emitted_light_eV": {"HSE06": 2.07, "DD-r²SCAN": 2.62, "HISS": 2.58, "r²SCAN": 1.27}, "its_width_at_0_K_eV": {"HSE06": 0.62, "DD-r²SCAN": 0.64, "HISS": 0.66, "r²SCAN": 0.6}, "doubts_on_the_cross_section": "The coupling along the line is very weak, as it is where symmetry forbids it, so other vibrations, or a band just past the edge, may carry the capture. A point charge overstates the repulsion of so heavy or weakly screened a carrier.", "direct_multiphonon_cross_section_at_300_K_cm²": {"HSE06": "under 1e-24", "DD-r²SCAN": "under 1e-24", "HISS": "under 1e-24", "r²SCAN": "under 1e-24"}, "in_HSE06": {"coupling_eV_per_u½Å": 0.0013, "coupling_taken_at": "Ga_i(+2)", "Sommerfeld_factor_at_300_K": 2.8e-09}}, "agreement_between_methods": {"the_level_lies": {"in the gap's upper half": "HSE06, DD-r²SCAN, HISS and r²SCAN"}, "the_lower_barrier_on_the_curves_is": {"the electron's": "HSE06, DD-r²SCAN, HISS and r²SCAN"}, "the_electron's_capture_is": {"not inverted": "HSE06, DD-r²SCAN, HISS and r²SCAN"}, "the_hole's_capture_is": {"inverted": "HSE06, DD-r²SCAN, HISS and r²SCAN"}, "range_of_λ_among_the_hybrids_as_percent_of_its_mean": 13}, "atoms_in_HSE06": {"orbital_that_takes_the_carrier": "By Löwdin's projections at x = 0.75 and one k-point, which can make like atoms differ, it has 25% on Ga1 (mostly s), 14% on Ga2 (mostly p), 7% on O2 (mostly p), 7% on O3 (mostly p), 6% on O4 (mostly p) and 6% on O5 (mostly p), and 6% on the half of the atoms that is furthest from the defect.", "bonds_and_near_distances_that_change_most_Å_from_+3_to_+2": ["Ga1–Ga2 2.881 → 2.489", "Ga1–O8 1.971 → 2.134", "O7–Ga2 1.884 → 2.002", "Ga1–O4 1.832 → 1.896", "Ga1–O5 1.832 → 1.896", "Ga3–Ga2 2.575 → 2.629"], "columns": "atom | place at x = 0, in Å from the defect's middle | move to x = 1, in Å | moments at x = 0 and 1, in μB | Bader charges likewise", "nearest_atoms": ["Ga1 | -1.03 0.00 0.91 | 0.15 0.00 -0.12 | 0.00 0.27 | 1.93 1.59", "Ga2 | 1.13 0.00 -0.99 | -0.15 0.00 0.13 | 0.00 0.18 | 1.90 1.70", "O1 | -2.18 0.00 -0.44 | -0.07 0.00 0.04 | 0.00 0.05 | -1.31 -1.33", "O2 | 0.22 -1.55 -1.21 | 0.12 -0.14 -0.07 | 0.00 0.08 | -1.32 -1.32", "O3 | 0.21 1.55 -1.21 | 0.12 0.14 -0.07 | 0.00 0.08 | -1.32 -1.32", "O4 | -0.30 -1.55 1.54 | 0.01 -0.07 0.04 | 0.00 0.06 | -1.32 -1.33", "O5 | -0.31 1.56 1.53 | 0.01 0.06 0.04 | 0.00 0.06 | -1.32 -1.33", "O6 | 1.99 0.01 0.66 | 0.06 0.00 0.06 | 0.00 0.07 | -1.35 -1.35", "O7 | 2.66 0.01 -2.09 | -0.09 0.00 0.01 | 0.00 0.00 | -1.35 -1.35", "O8 | -2.36 0.00 2.37 | 0.00 0.00 -0.04 | 0.00 0.00 | -1.35 -1.35", "Ga3 | 3.63 0.02 -0.41 | -0.06 0.00 -0.04 | 0.00 0.01 | 1.96 1.95"]}, "curves_in_HSE06": {"columns": "x | Q in u½Å | the cell's energy in eV above its own minimum, of Ga_i(+3) | of Ga_i(+2). Brackets mark a point that the curve leaves out, as one charge's electrons are changing their state there or before it, and a dash one that wasn't obtained.", "points": ["-1.40 | -4.22 | 2.615 | (2.931)", "-1.04 | -3.13 | 1.410 | (1.732)", "-0.69 | -2.07 | 0.605 | (0.927)", "-0.33 | -1.00 | 0.140 | (0.450)", "0.00 | 0.00 | 0.000 | (0.263)", "0.25 | 0.75 | 0.079 | (0.234)", "0.50 | 1.50 | 0.317 | (0.183)", "0.75 | 2.26 | 0.716 | 0.065", "1.00 | 3.01 | 1.282 | 0.000", "1.39 | 4.19 | 2.523 | 0.231", "1.62 | 4.88 | 3.454 | 0.619", "1.91 | 5.74 | 4.859 | 1.422", "2.19 | 6.59 | 6.552 | 2.630"]}, "host_crystal": {"primitive_cell_Å": ["0.0000 3.0398 0.0000", "-1.3888 0.0000 5.6410", "6.1283 -1.5199 0.0022"], "supercell_matrix": [[-2, -2, -1], [-4, 1, 0], [1, -1, -2]], "nearest_image_Å": 12.6, "means_over_directions_in_r²SCAN": {"optical_permittivity": 3.78, "static_permittivity": 11.0, "mean_longitudinal_optical_phonon_meV": 80}, "masses_of_one_band_and_valley_in_HSE06": {"electron": {"density_of_states": 0.27, "harmonic_mean": 0.27}, "hole": {"density_of_states": 3.7, "harmonic_mean": 3.6}}}, "notes_on_the_results": {"notes_with_values_in_HSE06_unless_they_name_another_method": ["Ga_i(+2) is never the lowest charge (a negative U), by at least 0.06 eV: +3 and +1 are equal at 3.58 eV from the valence band's edge."]}, "run_times": ["HSE06 relaxation and search for lower electronic states in our DFT code, 3 runs (171 atoms): 18 to 29 s each on one H200.", "HSE06 in our DFT code: both charges' relaxations, the points of both curves, and the searches for lower electronic states (171 atoms): 166 s on one H200.", "HSE06 relaxation of the perfect supercell, and band edges in the primitive cell, in our DFT code (170 atoms): 19 s on one H200.", "HSE06 electron–phonon couplings with the band edges in our DFT code (171 atoms): 103 s on one H200.", "DD-r²SCAN in our DFT code: both charges' relaxations, the points of both curves, and the searches for lower electronic states (171 atoms): 244 s on one H200.", "DD-r²SCAN relaxation of the perfect supercell, and band edges in the primitive cell, in our DFT code (170 atoms): 17 s on one H200.", "HISS in our DFT code: both charges' relaxations, the points of both curves, and the searches for lower electronic states (171 atoms): 250 s on one H200.", "HISS relaxation of the perfect supercell, and band edges in the primitive cell, in our DFT code (170 atoms): 51 s on one H200.", "r²SCAN in our DFT code: both charges' relaxations, the points of both curves, and the searches for lower electronic states (171 atoms): 1,879 s on 32 vCPUs (Intel Xeon).", "r²SCAN relaxation of the perfect supercell, and band edges in the primitive cell, in our DFT code (170 atoms): 20 s on 32 vCPUs (AMD EPYC)."]}